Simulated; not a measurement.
{"formula": "PbSnTe2", "space_group": "P4/mmm", "property": "surface energy and band edges", "of": {"face": "(1 0 0)", "termination": "half a plane of PbTe, with SnTe at 2.27 Å beneath it as cut"}, "method": {"name": "r²SCAN+rVV10 on a slab, with HSE06 for the band edges that are marked so", "program": "dft", "known_error": "In our tests on ten faces, ionisation energies were on average 0.4 eV off in HSE06 and 0.8 in r²SCAN, and up to 1.1 and 1.7 too low (MgO), and seven faces' affinities 0.3 and 0.4 eV off on average, and up to 0.9 and 1.2; the surface energy is untested."}, "notes": ["The cut leaves half of one plane on each side, and a face that ends in a whole plane can have very different values.", "The cut breaks 6.9 Pb–Te (3.21 Å) and 6.9 Sn–Te (3.21 Å) bonds per nm², for the two new faces together.", "The slab is bare and stoichiometric. A learned potential (PET-OMat) chose its cut and starting positions, from which r²SCAN+rVV10 relaxed it, with its middle held. A reconstruction may have been missed.", "The remaining notes are on the crystal's structure and ground state.", "Without spin–orbit coupling, the gap in r²SCAN+rVV10 of a compound of Pb, Bi or Po can be far wider than the real one, as it is in PbTe and Bi₂Te₃.", "With spin–orbit coupling a gap in r²SCAN+rVV10 is usually too narrow, so it needn't be nearer the real one than the gap without."], "caution": "Some of these results are doubtful; see the notes after them.", "structure": {"cell": {"a": 4.537, "c": 6.414}, "sites": [["Pb", "1a", 0, 0, 0], ["Sn", "1d", 0.5, 0.5, 0.5], ["Te", "1b", 0, 0, 0.5], ["Te", "1c", 0.5, 0.5, 0]], "relaxed_in": "r²SCAN+rVV10", "starting_structure": "an ordered model of a disordered alloy, made by putting other elements into a structure from the Materials Project or the Crystallography Open Database and relaxing it with the learned potential PET-OMat", "slab": {"atoms": 40, "thickness_A": 22.7, "surface_cell": {"a": 6.41, "b": 9.07, "gamma": 90.0}}}, "values": {"surface_energy_J_per_m2": 0.41, "ionisation_energy_eV": 3.84, "electron_affinity_eV": 3.71, "ionisation_energy_hse06_eV": 3.91, "electron_affinity_hse06_eV": 3.63, "gap_at_face_eV": 0.13, "tensile_surface_stress_averaged_over_directions_N_per_m": 0.0, "outer_atoms_move_out_from_slab_middle_A": {"Pb": -0.24, "Te": -0.12}}, "ground_state": {"method": "r²SCAN+rVV10", "program": "dft", "energy_above_hull_meV_per_atom": 8, "magnetic_order": "none"}, "notes_on_the_results": {"notes": ["The values leave out spin–orbit coupling, which takes the crystal's gap from 0.13 to 0.00 eV, and can move both band edges. If it inverts the bands, the real face may have states that cross the gap.", "Another cut of this face gives 0.42 J/m²."]}, "run_times": {"this_property": ["The learned potential PET-OMat, first guess at the structure, which DFT may not use (4 atoms): 9 s on 4 vCPUs (AMD EPYC).", "The learned potential PET-OMat, screening and relaxations of candidate slabs, 3 runs (at most 128 atoms): from 25 s (1 face) to 1.8 min (12 faces) on 16 vCPUs, summing to 2.8 min.", "r²SCAN+rVV10 single point, 12 runs: from 7 s (4 atoms, 294 k-points) to 1.8 min (16 atoms, 28 k-points, cell with vacuum) on 4 vCPUs, summing to 4.6 min.", "r²SCAN+rVV10 single point, 6 runs (cell with vacuum): from 10 s (20 atoms, 25 k-points) to 36 s (40 atoms, 20 k-points) on 16 vCPUs (AMD EPYC), summing to 2.1 min.", "r²SCAN+rVV10 relaxation in a fixed cell (8 atoms, 25 k-points, cell with vacuum, 4 steps): 15 s on 4 vCPUs (AMD EPYC).", "r²SCAN+rVV10 relaxation in a fixed cell, 8 runs (cell with vacuum): from 11 s (12 atoms, 25 k-points, 5 steps) to 41 s (40 atoms, 12 k-points, 5 steps) on 16 vCPUs (AMD EPYC), summing to 3.6 min.", "r²SCAN+rVV10 single point with band energies, 4 runs (cell with vacuum): from 6 s (12 atoms, 49 k-points, bands at 17 k-points) to 80 s (40 atoms, 20 k-points, bands at 14 k-points) on 16 vCPUs, summing to 3.4 min.", "r²SCAN+rVV10 single point with band energies, 2 runs (4 atoms, bands at 1 k-point): 6 s (108 k-points) and 9 s (245 k-points) on 4 vCPUs.", "HSE06 single point with band energies, 4 runs (4 atoms, 108 k-points): from 12 s (bands at 1 k-point) to 16 s (bands at 4 k-points) on 16 vCPUs (AMD EPYC), summing to 52 s.", "HSE06 single point, 4 runs (cell with vacuum): from 36 s (8 atoms, 16 k-points) to 6.0 min (24 atoms, 6 k-points) on 16 vCPUs (AMD EPYC), summing to 15 min.", "Together these used 7.6 vCPU-hours.", "These runs were for 5 cuts of its faces together."]}}